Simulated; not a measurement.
{"formula": "CoAuSe2", "space_group": "R-3m", "property": "Mössbauer parameters", "of": {"nucleus": "197Au"}, "method": {"name": "r²SCAN", "program": "dft", "known_error": "Those of linear gold(I) were 11 to 38% too small, and those of square-planar gold(III) up to 1.9 mm/s off, most of all where the measured one is near zero."}, "notes": ["Spin–orbit coupling is left out, which can move the gradients at and beside Au. In our tests it moved some heavy elements' by next to nothing, and Bi's in Bi₂Se₃ by over half."], "caution": "The crystal's structure or ground state is in some doubt; see the notes after the results.", "structure": {"cell": {"a": 3.539, "c": 21.808}, "sites": [["Co", "3a", 0, 0, 0], ["Au", "3b", 0, 0, 0.5], ["Se", "6c", 0, 0, 0.3885]], "relaxed_in": "r²SCAN", "starting_structure": "a calculated one from the Alexandria database"}, "values": {"sites": {"Au": {"isomer_shift_mm_per_s": null, "quadrupole_splitting_mm_per_s": -4.29, "Vzz_1e21_V_per_m2": -40.4, "asymmetry": 0, "Vzz_axis": "along c (towards a neighbouring Se)"}}}, "ground_state": {"method": "r²SCAN", "program": "dft", "energy_above_hull_meV_per_atom": 0, "magnetic_order": "none"}, "notes_on_the_results": {"notes": ["The parameters are for atoms at rest. Velocities are for the γ ray of 77.3 keV. The splitting has the sign of eQVzz, for the ground level's tabulated quadrupole moment Q of +547 mb (Stone, IAEA, INDC(NDS)-0833, 2021).", "At Au the isomer shift comes out as +1.83 mm/s.", "By Löwdin's projections in the DFT code, Au's d orbitals hold 9.71 electrons, and dxy + dx²−y² − (dxz + dyz)/2 − dz² is +0.21, with z along the axis of Vzz. These counts move charge from anions to cations, so they compare only between sites with like neighbours, and to about 0.03 electron. A positive imbalance makes Vzz more positive, but uneven p orbitals, which aren't counted, often outweigh it.", "The isomer shift is against a source in Pt, from the density at the nucleus by a straight line that is fitted to the measured shifts of 12 sites. It misses those by nearly a fifth of their range, so the shift isn't given as a value.", "The remaining notes are on the crystal's structure and ground state.", "The crystal's relaxation began in space group C2/m with 8 atoms in the primitive cell, and ended within 0.03 Å of the higher symmetry of space group R-3m.", "The ground state's bands, in r²SCAN, touch or overlap only slightly, and that functional can close a real gap.", "Spin–orbit coupling takes the ground state's density of states at the Fermi level from 0.05 to 0.08 per eV per atom."]}, "run_times": {"this_property": ["r²SCAN single point with electric field gradients (4 atoms, 16,384 k-points): 47 s on 4 vCPUs (AMD EPYC).", "r²SCAN single point with electric field gradients on a coarser k-mesh as a check (4 atoms, 6,125 k-points): 36 s on 4 vCPUs (Intel Xeon).", "r²SCAN single point (4 atoms, 2,700 k-points): 43 s on 4 vCPUs (Intel Xeon).", "Together these used 8.4 vCPU-minutes."]}}